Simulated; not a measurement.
{"material": "amorphous Ta₈₆Ti₈Ga₆ oxide", "family": "optical oxide films and glasses", "design": {"base": "Ta", "second": "Ti", "second_percent": 8, "third": "Ga", "third_percent": 6, "fourth": null, "fourth_percent": 0}, "nominal_atomic_percent": {"Ga": 1.76, "O": 70.59, "Ta": 25.29, "Ti": 2.35}, "method": "One cell of this glass, which learned potentials quenched from the melt and DFT then relaxed. One cell's values scatter about the glass's. Springs kept the hot anions from pairing. So fast a quench leaves more disorder than a real glass has, and the composition may really crystallise or unmix. VASP then calculated the cells in r²SCAN+rVV10 at one k-point, without spin. A cell counts as relaxed if no force is over 0.15 eV/Å. A learned potential proposes how the ions follow a strain or a field, and directions in which it slides are pinned. That can leave one cell's modulus a fifth too high. The moduli are Voigt's averages, an upper bound. Neighbours are counted within 1.32 times the cation's usual distance to its three nearest anions, and their means are over the cations. The mean bond length averages each kind of bond's median. The formation energy is from the elements' crystals and molecules, whose runs had their own cutoff and k-meshes, with no correction. The electrons' responses are plain r²SCAN's. The spectrum is of independent electrons on a finer mesh, with the empty bands raised by HSE06's shift. Tauc's line is fitted where α is 30,000 to 200,000 per cm, and no gap is given where it ends well below the cells' lowest transitions. The index is at 633 nm, from ε∞ in a finite field, with that spectrum's dispersion.", "check_against_measurements": {"summary": "Against measurements on dense films and bulk glasses of oxides and oxynitrides, this method's mean error, and its root-mean-square error in a change, were: density 1% low and 5% (45 cases); Young's modulus 18% low and 21% (29 cases); index 1% high and 3% (34 cases); dielectric constant κ 3% low and 37% (76 cases); Tauc gap 13% low and 23% (31 cases, and 1 with no value). Over amorphous materials of all sorts, they were 1% high and 2% for 50 bond lengths, and 1% high and 13% for 53 coordination numbers. No formation energy or thermal conductivity was compared.", "properties": {"density": {"bar": "met", "least_change_taken_as_resolved": "12%"}, "Young's modulus": {"bar": "missed, with an error in a change of 21% (23% among films), against a bar of 11% and 64% for predicting no change", "least_change_taken_as_resolved": "26%"}, "refractive index": {"bar": "missed, with an error in a change of 4.1% among films, against a bar of 3.5% and 19% for predicting no change", "least_change_taken_as_resolved": "7%"}, "dielectric constant κ": {"bar": "missed, with an error in a change of 37% (45% among films), against a bar of 15% and 90% for predicting no change", "least_change_taken_as_resolved": "57%"}, "Tauc gap": {"bar": "missed, with an error in a change of 23%, against a bar of 9% and 39% for predicting no change", "least_change_taken_as_resolved": "26%"}, "mean bond length": {"bar": "missed, with an error in a change of 2.7% among films, against a bar of 2% and 22% for predicting no change", "least_change_taken_as_resolved": "4%"}, "mean coordination number": {"bar": "missed, with an error in a change of 13% (15% among films), against a bar of 10% and 69% for predicting no change", "least_change_taken_as_resolved": "17%"}}}, "atoms_in_the_cell": {"Ga": 2, "O": 72, "Ta": 26, "Ti": 2}, "density_g_per_cm3": 6.552, "youngs_modulus_gpa": 69.505, "mean_coordination": 5.3, "mean_bond_length_angstrom": 1.935, "formation_energy_ev_per_atom": -2.974, "static_dielectric_constant": 14.64, "refractive_index": 2.005, "tauc_gap_ev": 4.899, "bulk_modulus_gpa": 57.632, "shear_modulus_gpa": 26.753, "electronic_dielectric_constant": 3.865, "hse06_gap_between_levels_at_gamma_ev": 4.926, "failures": [], "structure_from_the_learned_potential": {"cubic_cell_side_angstrom": 11.595, "positions_angstrom": {"Ga": [[3.412, 4.733, 5.523], [3.512, 0.923, 8.908]], "O": [[9.889, 8.004, 2.654], [5.301, 3.779, 0.425], [8.94, 1.862, 2.656], [6.54, 6.886, 8.19], [5.793, 4.381, 9.197], [8.267, 3.111, 8.716], [2.365, 4.124, 0.935], [6.525, 10.687, 10.879], [1.028, 0.013, 4.46], [11.351, 4.613, 2.792], [11.291, 7.321, 10.277], [6.821, 7.673, 4.224], [10.331, 4.482, 7.58], [10.462, 2.047, 0.336], [9.285, 3.897, 4.859], [10.203, 4.509, 10.242], [3.004, 7.979, 7.911], [4.834, 10.743, 1.324], [9.482, 7.167, 5.55], [0.495, 9.835, 7.713], [8.678, 11.414, 1.018], [7.062, 5.737, 11.21], [6.097, 1.642, 10.048], [7.803, 5.233, 6.563], [4.997, 9.067, 5.567], [11.317, 10.701, 10.29], [3.784, 2.97, 5.431], [6.3, 5.117, 2.486], [3.226, 2.08, 10.329], [3.642, 1.658, 1.614], [7.458, 11.218, 5.894], [9.418, 6.911, 8.437], [7.146, 8.95, 1.409], [4.678, 1.93, 7.882], [9.182, 1.826, 6.396], [6.697, 2.793, 6.698], [5.855, 8.004, 10.571], [11.241, 1.948, 3.218], [4.997, 5.564, 5.181], [9.896, 9.031, 0.208], [1.751, 0.276, 8.557], [0.624, 6.65, 7.709], [10.999, 1.897, 9.184], [1.776, 9.128, 9.997], [8.345, 9.623, 3.796], [3.37, 0.296, 3.566], [11.3, 0.407, 6.669], [10.419, 10.637, 2.577], [1.796, 6.546, 1.92], [2.975, 4.99, 7.246], [7.941, 2.946, 11.502], [2.009, 2.969, 3.25], [1.12, 8.952, 1.039], [1.22, 5.203, 9.617], [3.887, 8.519, 0.576], [10.06, 10.197, 5.553], [2.219, 5.344, 4.314], [2.85, 9.318, 3.463], [7.621, 8.729, 6.554], [4.225, 7.168, 2.802], [8.75, 0.931, 10.195], [6.392, 1.318, 1.364], [2.431, 10.075, 6.216], [4.47, 0.166, 5.963], [3.952, 10.707, 8.883], [9.529, 11.134, 8.199], [8.74, 4.479, 1.956], [5.796, 1.673, 4.04], [3.904, 6.205, 9.723], [5.626, 10.638, 3.756], [0.257, 8.759, 4.756], [0.811, 0.551, 1.53]], "Ta": [[7.266, 0.797, 11.268], [1.585, 4.793, 2.667], [2.691, 8.209, 1.941], [7.134, 4.401, 0.866], [5.131, 0.581, 2.552], [5.694, 9.339, 0.306], [9.996, 8.532, 4.44], [5.772, 6.28, 9.74], [9.799, 3.488, 3.176], [0.458, 10.402, 5.816], [11.373, 0.117, 8.663], [9.007, 9.552, 1.737], [2.452, 9.715, 8.359], [3.803, 10.305, 4.863], [3.645, 2.953, 0.292], [0.12, 8.972, 11.037], [6.846, 9.626, 5.047], [10.347, 0.815, 1.828], [1.635, 1.157, 3.062], [2.373, 6.196, 8.447], [8.184, 6.987, 7.094], [5.63, 6.402, 3.681], [8.845, 3.626, 6.862], [9.669, 2.7, 10.315], [5.195, 1.899, 5.839], [11.054, 5.827, 9.008]], "Ti": [[6.274, 2.797, 8.622], [9.201, 0.035, 6.538]]}}, "structure_relaxed_by_dft": {"cubic_cell_side_angstrom": 11.558, "positions_angstrom": {"Ga": [[3.39, 4.707, 5.5], [3.515, 0.909, 8.879]], "O": [[9.802, 7.948, 2.633], [5.288, 3.764, 0.419], [8.918, 1.815, 2.686], [6.49, 6.859, 8.124], [5.79, 4.351, 9.171], [8.256, 3.087, 8.692], [2.364, 4.122, 0.923], [6.515, 10.651, 10.828], [1.053, 0.015, 4.448], [11.311, 4.602, 2.767], [11.243, 7.286, 10.275], [6.853, 7.64, 4.286], [10.297, 4.478, 7.565], [10.427, 2.043, 0.352], [9.269, 3.896, 4.847], [10.139, 4.517, 10.234], [3.017, 7.935, 7.865], [4.807, 10.702, 1.333], [9.478, 7.144, 5.548], [0.48, 9.802, 7.706], [8.639, 11.375, 1.013], [7.052, 5.727, 11.163], [6.05, 1.614, 10.019], [7.765, 5.223, 6.524], [4.985, 9.019, 5.547], [11.289, 10.685, 10.273], [3.782, 2.94, 5.402], [6.287, 5.128, 2.473], [3.196, 2.077, 10.277], [3.601, 1.645, 1.619], [7.397, 11.227, 5.881], [9.364, 6.911, 8.437], [7.079, 8.884, 1.411], [4.68, 1.922, 7.85], [9.187, 1.823, 6.359], [6.711, 2.777, 6.678], [5.845, 7.977, 10.516], [11.23, 1.933, 3.217], [4.984, 5.533, 5.157], [9.829, 9.001, 0.185], [1.765, 0.246, 8.518], [0.611, 6.643, 7.692], [10.993, 1.91, 9.16], [1.755, 9.054, 9.963], [8.307, 9.624, 3.772], [3.377, 0.306, 3.58], [11.286, 0.42, 6.652], [10.382, 10.565, 2.568], [1.798, 6.545, 1.883], [2.952, 4.945, 7.231], [7.911, 2.92, 11.448], [2.025, 2.985, 3.247], [1.094, 8.959, 1.059], [1.201, 5.175, 9.597], [3.836, 8.501, 0.513], [10.025, 10.176, 5.531], [2.22, 5.369, 4.287], [2.825, 9.313, 3.452], [7.622, 8.757, 6.576], [4.246, 7.202, 2.788], [8.731, 0.924, 10.147], [6.351, 1.35, 1.35], [2.418, 10.027, 6.213], [4.461, 0.15, 5.965], [3.956, 10.65, 8.887], [9.497, 11.103, 8.17], [8.715, 4.44, 1.941], [5.806, 1.668, 4.026], [3.887, 6.167, 9.714], [5.608, 10.603, 3.749], [0.26, 8.738, 4.713], [0.816, 0.533, 1.523]], "Ta": [[7.255, 0.801, 11.24], [1.583, 4.797, 2.643], [2.683, 8.209, 1.923], [7.105, 4.388, 0.857], [5.112, 0.587, 2.555], [5.655, 9.316, 0.278], [9.962, 8.508, 4.412], [5.757, 6.258, 9.696], [9.782, 3.462, 3.166], [0.458, 10.374, 5.797], [11.337, 0.124, 8.632], [8.936, 9.501, 1.72], [2.446, 9.669, 8.335], [3.782, 10.27, 4.857], [3.63, 2.939, 0.278], [0.105, 8.949, 11.015], [6.822, 9.597, 5.044], [10.324, 0.789, 1.825], [1.653, 1.168, 3.042], [2.363, 6.17, 8.425], [8.159, 6.986, 7.065], [5.631, 6.404, 3.683], [8.813, 3.627, 6.826], [9.638, 2.698, 10.28], [5.201, 1.881, 5.83], [11.006, 5.814, 8.993]], "Ti": [[6.279, 2.774, 8.608], [9.142, 0.038, 6.509]]}}, "run_times": ["melt and quench on the learned potential PET-MAD-S 1.6 (with VASP's single points, to correct its pressure), 6 runs (98 to 102 atoms): 7,706 to 10,685 s each on 4 vCPUs (AMD EPYC).", "r²SCAN+rVV10 relaxation in VASP, 6 runs (98 to 102 atoms): 928 to 5,994 s each on 16 vCPUs (AMD EPYC).", "r²SCAN response to a field in VASP, 4 runs (99 to 102 atoms): 2,406 to 5,158 s each on 16 vCPUs (AMD EPYC).", "r²SCAN+rVV10 force constants in VASP, 4 runs (99 to 102 atoms): 1,341 to 2,041 s each on 16 vCPUs (AMD EPYC, Intel Xeon).", "r²SCAN+rVV10 elastic constants in VASP, 6 runs (98 to 102 atoms): 2,393 to 3,470 s each on 16 vCPUs (AMD EPYC).", "HSE06 levels in VASP, 4 runs (99 to 102 atoms): 225 to 790 s each on 16 vCPUs (AMD EPYC, Intel Xeon).", "r²SCAN optical spectrum in VASP, 4 runs (99 to 102 atoms): 744 to 1,848 s each on 16 vCPUs (AMD EPYC, Intel Xeon).", "r²SCAN response to a field in VASP (again, by damped steps, as the Born charges had missed their sum rule) (102 atoms): 4,313 s on 16 vCPUs (AMD EPYC)."]}